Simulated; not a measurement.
{"formula": "C7H8CdN4O5S", "space_group": "P2_1", "property": "band gap under pressure", "method": {"name": "r²SCAN+rVV10, from cells of slightly less and more volume with the shape and atoms relaxed, at 0 K", "program": "dft", "known_error": "In our tests of r²SCAN on nine mostly stiff crystals without moments, the gap's dE/d ln V was on average 1.0 eV from the measured one and its dE/dP 7 meV per GPa, though a soft crystal's error per GPa can be many times that."}, "notes": ["The remaining notes are on the crystal's structure and ground state.", "The gap in r²SCAN+rVV10 is typically 20 to 30% too narrow, by our tests."], "caution": "Some of these results are doubtful; see the notes after them.", "values": {"gap_slope_with_pressure_meV_per_GPa": null, "gap_slope_with_log_volume_eV": null, "least_direct_gap_slope_with_log_volume_eV": null, "hydrostatic_bulk_modulus_GPa": null}, "structure": {"cell": {"a": 5.376, "b": 18.175, "c": 5.497, "beta": 104.32}, "sites": [["Cd", "2a", 0.1347, -0.0016, 0.1975], ["C", "2a", 0.0936, 0.3581, 0.5416], ["C", "2a", 0.093, 0.1696, 0.2964], ["C", "2a", 0.1325, 0.2451, 0.2965], ["C", "2a", 0.1829, 0.7719, 0.4512], ["C", "2a", 0.2776, 0.2751, 0.144], ["C", "2a", 0.3291, 0.1522, 0.0043], ["C", "2a", 0.3789, 0.2271, -0.0028], ["O", "2a", -0.0083, 0.0289, 0.5534], ["O", "2a", 0.2321, 0.503, 0.1258], ["O", "2a", 0.3404, 0.6124, 0.3874], ["O", "2a", 0.3131, 0.945, 0.9015], ["O", "2a", 0.4522, 0.4898, 0.5605], ["N", "2a", 0.0229, 0.2894, 0.4543], ["N", "2a", 0.0608, 0.8808, 0.3232], ["N", "2a", 0.1878, 0.1243, 0.1514], ["N", "2a", 0.2374, 0.8263, 0.3186], ["H", "2a", -0.0136, 0.1446, 0.4181], ["H", "2a", 0.2562, 0.3884, 0.5109], ["H", "2a", 0.3123, 0.3338, 0.1395], ["H", "2a", 0.2794, 0.7194, 0.4796], ["H", "2a", 0.2083, 0.9686, 0.7504], ["H", "2a", 0.4059, 0.1141, 0.8901], ["H", "2a", 0.4972, 0.2482, 0.8793], ["H", "2a", 0.5126, 0.4632, 0.0892], ["S", "2a", 0.2626, 0.5356, 0.3826]], "relaxed_in": "r²SCAN+rVV10", "starting_structure": "a measured one from the Crystallography Open Database"}, "ground_state": {"method": "r²SCAN+rVV10", "program": "dft", "energy_above_hull_meV_per_atom": 221, "band_gap_eV": 3.73, "magnetic_order": "none"}, "notes_on_the_results": {"notes": ["Under pressure the structure rearranges, with atoms moving by up to 0.21 Å, so the numbers that follow may be far off, and don't count as results. With 2% less and more volume (steps of 0.02 in ln V), and the shape and atoms relaxed, the pressure changes by +0.37 and −0.38 GPa, which is a bulk modulus of 18.8 GPa. Each 1% of volume changes a by 0.26%, b by 0.37% and c by 0.37%, and the angles too. The r²SCAN+rVV10 gap changes by +39 meV when squeezed and by −22 meV when stretched. Those make no single slope. The squeezed side alone gives a dE/d ln V of −1.93 eV and the stretched side −1.11, and neither counts as a result. The least direct gap changes by +56 meV when squeezed and by −39 meV when stretched. Those make no single slope. The squeezed side alone gives a dE/d ln V of −2.80 eV and the stretched side −1.93, and neither counts as a result.", "Its elastic constants didn't settle whether the structure is mechanically stable, and these results are for it with its symmetry kept.", "The remaining notes are on the crystal's structure and ground state.", "The crystal's relaxation moved far from the starting structure."]}, "run_times": {"this_property": ["r²SCAN+rVV10 relaxation in a fixed cell, 9 runs (52 atoms, 70 k-points): from 2.6 min (9 steps) to 5.5 min (10 steps) on 16 vCPUs (Intel Xeon), summing to 35 min.", "r²SCAN+rVV10 single point with band energies, 3 runs (52 atoms, 20 k-points, bands at 55 k-points): 41 to 63 s each on 16 vCPUs (Intel Xeon), summing to 2.5 min.", "Together these used 9.9 vCPU-hours."]}}